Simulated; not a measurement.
{"formula": "Tb2Au5F21", "space_group": "P-1", "property": "refractive index and optical absorption", "method": {"name": "r²SCAN by independent particles, moved to HSE06's gap, without excitons, local fields, phonons or spin–orbit coupling", "program": "our DFT code", "known_error": "We have no test with 4f electrons held in the core, and in our tests on 54 other crystals with direct gaps over 1.2 eV, it missed the refractive index measured below the gap by 3% on average."}, "notes": ["If p, d or f levels of Au form a band edge, spin–orbit coupling mixes them, which can brighten a weak or forbidden transition, though not one that parity forbids, and can shrink the spread between polarisations. The 4f electrons of Tb are held in the core, so every transition from or to them is missing, and the real crystal can absorb light below these onsets.", "If this gap lies between the filled and the empty d levels of Au, excitations within that shell can absorb light far below it.", "The onsets share the error of HSE06's gap. In our one test on a compound with trivalent Cu, Ag or Au, the mixed-valent AgO, HSE06's gap was a few tenths of an eV narrower than the measured one, though it often overstates other metals' gaps between d levels.", "The remaining notes are on the crystal's structure and ground state.", "Tb is calculated as trivalent, with its 4f electrons held in the core, so their moment and levels are left out. Its PAW file is pslibrary's, regenerated with an added f projector that was set by agreement with VASP.", "Tb's filled 4f level can really lie above the anions' bands, and narrow the gap greatly.", "The gap in r²SCAN is usually too narrow, unless a real 4f level lies inside it.", "With spin–orbit coupling a gap in r²SCAN is usually too narrow, so it needn't be nearer the real one than the gap without.", "The ground state's values with spin–orbit coupling are our DFT code's without it, plus the changes that VASP finds in r²SCAN, since our DFT code can't add it with our PAW files that hold 4f electrons in the core."], "caution": "Some of these results are doubtful; see the notes after them.", "structure": {"cell": {"a": 7.848, "b": 9.049, "c": 11.883, "alpha": 89.11, "beta": 87.04, "gamma": 87.2}, "sites": [["Tb", "2i", 0.1661, 0.1834, -0.0026], ["Tb", "2i", 0.1782, 0.3117, 0.4942], ["Au", "2i", 0.0576, 0.5077, 0.7876], ["Au", "2i", 0.0606, 0.9813, 0.7007], ["Au", "2i", 0.3152, 0.7209, 0.4052], ["Au", "2i", 0.3363, 0.7759, 0.0938], ["Au", "2i", 0.471, 0.7487, 0.7616], ["F", "1a", 0, 0, 0], ["F", "1g", 0, 0.5, 0.5], ["F", "2i", 0.0073, 0.1409, 0.4201], ["F", "2i", 0.0727, 0.398, 0.0891], ["F", "2i", 0.0836, 0.1207, 0.1889], ["F", "2i", 0.0937, 0.3848, 0.3103], ["F", "2i", 0.0736, 0.7239, 0.3753], ["F", "2i", 0.0995, 0.7322, 0.0735], ["F", "2i", 0.1455, 0.1086, 0.8115], ["F", "2i", 0.2006, 0.4153, 0.6686], ["F", "2i", 0.2052, 0.0835, 0.592], ["F", "2i", 0.2033, 0.3983, 0.8892], ["F", "2i", 0.2854, 0.7154, 0.8674], ["F", "2i", 0.3153, 0.7396, 0.6444], ["F", "2i", 0.3256, 0.9661, 0.0138], ["F", "2i", 0.3357, 0.5089, 0.4432], ["F", "2i", 0.3039, 0.9231, 0.3602], ["F", "2i", 0.3556, 0.5938, 0.1761], ["F", "2i", 0.3477, 0.2116, 0.3511], ["F", "2i", 0.3788, 0.2425, 0.1121], ["F", "2i", 0.4281, 0.1859, 0.884], ["F", "2i", 0.4458, 0.2682, 0.565]], "relaxed_in": "r²SCAN", "starting_structure": "a measured one from the Crystallography Open Database"}, "values": {"refractive_index_at_long_wavelengths": 1.66, "electronic_permittivity": 2.77, "refractive_index_at_589_nm": 1.69, "refractive_index_at_589_nm_by_polarisation": {"at 41° from b": 1.64, "at 50° from b": 1.71, "at 33° from a": 1.72}, "birefringence_at_long_wavelengths": 0.072, "birefringence_at_589_nm": 0.078, "abbe_number": 38, "onset_of_direct_absorption_at_1_per_μm_eV": 4.21, "onset_above_band_gap_eV": 0.16, "onset_of_direct_absorption_at_10_per_μm_eV": 6.1, "direct_absorption_at_589_nm_per_μm": 0, "efficiency_of_an_ideal_solar_cell_0.5_μm_thick_by_direct_absorption_percent": 0.0}, "ground_state": {"method": "r²SCAN", "program": "our DFT code", "energy_above_hull_meV_per_atom": 0, "magnetic_order_without_4f_moments": "none"}, "notes_on_the_results": {"notes": ["Every transition is moved up by 1.67 eV, which makes the least direct gap 4.06 eV, as in HSE06. That is also its band gap, to within 0.02 eV.", "The transition across r²SCAN's least direct gap, at Γ, is forbidden or nearly so: its Kane energy 2|p|²/m is under 0.01 eV. No transition at that point up to 3.0 eV higher has a mean Kane energy of 1 eV.", "Some polarisation reaches 1 per μm at 4.08 eV, and at 4.46 eV all of them do, a spread of 0.38 eV. The first polarisation lies at 32° from a and the last at 38° from b, 87° apart. In between, the strongest absorption falls back to 0.83 per μm, at 4.17 eV.", "Up to 11 eV, the mean ε₂, smoothed by 0.1 eV, has peaks of 0.41 at 4.8 eV and 5.7 at 8.1 eV.", "Spin–orbit coupling, which is left out, narrows the least direct gap by an estimated 0.14 eV, and may move the onsets by as much.", "In hindsight, the test on AgO probably shows no error of HSE06's.", "The remaining notes are on the crystal's structure and ground state.", "The ground state's band edges weren't searched for again with spin–orbit coupling, so its gap with that may be too wide."]}, "run_times": {"this_property": ["Our DFT code, HSE06 single point with band energies (56 atoms, 12 k-points, bands at 9 k-points): 21 min on 32 vCPUs (AMD EPYC).", "Our DFT code, r²SCAN single point with independent-particle optics (56 atoms, 24 k-points, 12-point k-mesh for the optics, 459 bands, k·p interpolation between the k-points): 2.8 min on 16 vCPUs (Intel Xeon).", "Our DFT code, r²SCAN single point with independent-particle optics (56 atoms, 24 k-points, 1 k-point for the optics, 101 empty bands): 66 s on 16 vCPUs (AMD EPYC).", "Together these used 12 vCPU-hours."]}}